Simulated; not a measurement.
{"formula": "Hf6AuAs2", "space_group": "P-62m", "property": "orbital make-up of the electronic states", "method": {"name": "r²SCAN, with Löwdin's projections of the states", "program": "our DFT code", "known_error": "In our tests on 61 crystals, our DFT code and VASP agreed within 0.05 eV on a centre and 1 point on a share nine times in ten, but another choice of orbitals often changes a share by 10 to 60% of itself, and typically moves a centre by 0.1 eV, or by 0.3 for an early metal's d and 0.7 for a metal's p."}, "notes": ["Our DFT code projects the states on free atoms' orbitals, made orthogonal by Löwdin's method, and our own script averages over energy, so counts and shares are approximate.", "A shell's centre is the mean energy of the middle 80% of its filled states, over all its element's atoms, and its marks are the means around their 10% and 90% points. Its count includes its share of the bonds, so a formally empty shell has one too.", "Energies are from the Fermi level, and states are counted down to −12 eV, or −17 for Hf 5d, As 4s and As 4p. A shell may have gaps between its marks, so its centre is a mean and needn't be a level. Weight in a distant band can pull a mark far out, and the centre too.", "Densities of states are of both spins, and are converged to about 5%, except beside narrow peaks and in dips. Those at the Fermi level are averaged over about 0.1 eV, so beside a steep edge they take in its tail.", "The rest of the states lies in shells that aren't named, such as most elements' outer s, or in no orbital, as between the atoms. Most metals' empty p shells aren't projected on, so their neighbours' counts and shares take in part of that weight.", "These states are calculated without spin–orbit coupling, which would split Au 5d and Hf 5d."], "values": {"filled_shells": {"Hf 5d": {"electrons_per_atom": 3.1, "centre_eV": -2.1, "lower_mark_eV": -6.3, "upper_mark_eV": -0.4}, "Au 5d": {"electrons_per_atom": 9.2, "centre_eV": -6.28, "lower_mark_eV": -6.6, "upper_mark_eV": -5.2}, "As 4s": {"electrons_per_atom": 1.5, "centre_eV": -12.08, "lower_mark_eV": -12.7, "upper_mark_eV": -9.6}, "As 4p": {"electrons_per_atom": 3.7, "centre_eV": -4.23, "lower_mark_eV": -5.9, "upper_mark_eV": -2.1}}, "states_at_the_fermi_level_per_eV_per_atom": 0.5, "mean_states_per_eV_per_atom_in_ranges_from_the_fermi_level": {"−1.5 to 0 eV": 0.87, "−0.3 to 0 eV": 0.63, "0 to 0.3 eV": 0.45, "0 to 1.5 eV": 0.58}, "shares_at_the_fermi_level_percent": {"Hf 5d": 86, "As 4p": 3, "Au 5d": 3, "the rest": 8}, "states_at_the_fermi_level_per_eV_per_atom_of_its_element": {"Hf 5d": 0.64, "Au 5d": 0.13, "As 4s": 0.009, "As 4p": 0.073}}, "structure": {"cell": {"a": 7.456, "c": 3.682}, "sites": [["Hf", "3f", 0.4108, 0, 0], ["Hf", "3g", 0.7374, 0, 0.5], ["Au", "1a", 0, 0, 0], ["As", "2d", "1/3", "2/3", 0.5]], "relaxed_in": "r²SCAN", "starting_structure": "a calculated one from the Alexandria database"}, "ground_state": {"method": "r²SCAN", "program": "our DFT code", "energy_above_hull_meV_per_atom": 80, "magnetic_order": "none"}, "notes_on_the_results": {"notes": ["Within 1.5 eV of the Fermi level the density of states, per eV and atom and averaged over about 0.1 eV, is highest (1.35) at −1.20 eV. It stays above half of that from −1.38 to −0.23 eV. Within 1.5 eV of the Fermi level it is lowest (0.37) at +0.50 eV."]}, "run_times": {"this_property": ["Our DFT code, r²SCAN single point with density of states (9 atoms, 360 k-points, 1,800-point k-mesh for the density of states): 48 s on 16 vCPUs (Intel Xeon)."]}}